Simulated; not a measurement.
{"material": "amorphous SiO₂/largely crystalline HfO₂ with an oxide layer of 75% Ba and 25% Eu", "family": "dipole layers between amorphous silica and largely crystalline hafnia", "design": {"dopant": "Eu", "codopant": "Ba", "share": 75}, "added_cations_1e14_per_cm2": {"Ba": 5.44, "Eu": 1.81}, "method": "Learned potentials made this structure. NEP89 quenched the two films, and PET-MAD relaxed them, and then, with every mass set to 25 u, melted the middle of the stack at 5000 K, held it at 3200 K for 4.5 ps, cooled it to 1400 K in 9 ps and then to 100 K, and relaxed it. r²SCAN in VASP at 420 eV (PAW, Γ point, dipole correction) then relaxed it for up to 12 steps, towards 0.12 eV/Å. Atoms tagged 0 stayed where the potentials put them, and those tagged 2 moved as one body. A threshold shift is the vacuum step of a blank, which is the same stack with a layer of HfO₂, less this stack's. The learned potential is poor for open 4f shells, so it melted Y in place of Eu, and only the DFT relaxation tells the two apart. There Eu is trivalent, with its 4f electrons held in the core, so their levels are left out of the gap. Our DFT code has no PAW file of Eu, Gd or Yb with 4f in the core, so VASP calculated these cells. The undoped ones are our DFT code's.", "check_against_measurements": "This method missed its check: for six elements, differences between mean shifts were 0.32 V off, where 0.25 was allowed and predicting no change gives 0.44. That supports a large change's direction, and not its size. The other quantities are unchecked. No measured shift was compared for Ba. No measured shift was compared for Eu.", "limits": "There is no silicon channel, gate metal or fixed charge, and the layer was put at the interface by hand. The potentials have no explicit long-range electrostatics. PET-MAD's energies favour large dipoles more than r²SCAN's do, so it probably exaggerates differences between layers. The slab's free faces can set its gap. The melt's height is fixed by an assumed volume for each oxide, which the added thickness mostly repeats.", "note": "This is one small glass. Its step scatters from glass to glass by 0.6 to 1.2 V, depending on the layer, so only the mean of many is a prediction. A state's shares are of its weight inside VASP's PAW spheres, and another division would give other shares.", "zero_of_the_shifts": "The blank only adds HfO₂ to HfO₂, which should shift nothing, yet its vacuum step lies 0.26 ± 0.05 V from that of the stack with no layer, for an unknown cause. So the zero of these shifts is unsure by about that much, and those from the blank were mostly more negative than the measured ones.", "threshold_shift_of_all_cells_V": {"mean": -1.198, "standard_error": 0.086, "cells": 127, "mean_from_the_stack_with_no_layer": -0.934}, "r2SCAN": {"vacuum_step_hafnia_less_silica_eV": -0.3, "slab_gap_eV": 4.242, "highest_filled_state_shares": {"Si": 0.0, "O": 0.95, "Hf": 0.05, "Ba": 0.0, "Eu": 0.0}, "lowest_empty_state_shares": {"Si": 0.13, "O": 0.46, "Hf": 0.21, "Ba": 0.08, "Eu": 0.12}, "threshold_shift_V": -1.721, "largest_force_left_eV_per_angstrom": 0.042, "dopants": {"Ba": {"effective_coordination_number": 5.39, "oxygen_bond_angstrom": 2.712, "share_of_its_oxygens_on_Si": 0.5, "share_of_its_oxygens_on_Hf": 0.58}, "Eu": {"effective_coordination_number": 4.94, "oxygen_bond_angstrom": 2.276, "share_of_its_oxygens_on_Si": 0.18, "share_of_its_oxygens_on_Hf": 0.82}}, "Si_O_Si_bridges": 42, "oxygens_on_one_Si": 12, "O_O_bonds": 0}, "structure_from_the_learned_potentials": {"cell_angstrom": [10.5, 10.5, 30.0], "elements": "Si O O Si O O Si O O O O O O O O O O O Si Si O Si O O O O Si Si O O Si O O Si Si O Si O Si Si O O O O Si Si O O O O O O O Si Si O O O Si Si Si O O Si O O O Si O O O Si O Hf Hf O Hf O O O Hf O O Hf O O O O O O Hf Hf Hf O O O O Hf O Hf Hf O O Hf Hf O O Hf O Hf Hf O Hf O Hf O Hf O O O O O Hf O O Hf O O O Hf O O O O O O O O O O O Hf O Hf O Ba O Ba O Ba Eu O O Ba Eu Ba O O Ba O O", "tags": "11011001011100100110111101100100010001010000011110010010001101101000101011122212211221222112121122221112122112222112111122112212112121122122111211111111111111111", "positions_angstrom": [[5.326, 9.567, 11.127], [3.574, 6.887, 9.849], [6.627, 9.704, 5.62], [0.771, 3.351, 10.109], [9.104, 8.714, 10.095], [6.718, 4.893, 7.814], [4.509, 2.993, 8.527], [5.867, 2.921, 9.413], [7.6, 8.615, 7.912], [6.167, 4.73, 15.727], [5.156, 5.67, 11.499], [6.653, 9.555, 10.231], [5.556, 5.339, 5.477], [1.045, 4.351, 6.137], [4.104, 9.958, 10.155], [8.348, 3.036, 8.477], [1.243, 9.675, 5.751], [7.364, 4.645, 10.502], [0.201, 8.771, 9.77], [0.204, 8.68, 6.527], [4.831, 8.197, 11.885], [6.785, 0.416, 13.507], [2.592, 0.412, 12.486], [0.865, 10.059, 10.509], [4.457, 6.346, 7.596], [6.84, 1.999, 13.629], [4.017, 6.838, 11.394], [7.862, 9.688, 6.697], [9.864, 2.401, 6.44], [0.815, 7.394, 10.389], [4.021, 10.445, 8.636], [7.293, 3.114, 6.029], [2.915, 6.08, 5.504], [1.166, 6.157, 11.416], [3.371, 5.82, 8.659], [4.822, 3.277, 6.947], [7.117, 3.914, 9.058], [1.65, 2.138, 10.865], [1.555, 5.878, 6.393], [6.77, 6.01, 11.21], [3.652, 4.265, 9.076], [3.831, 10.454, 5.516], [1.917, 5.953, 7.974], [3.85, 1.557, 8.726], [6.113, 4.17, 6.475], [3.005, 3.342, 15.595], [6.976, 7.073, 10.004], [0.137, 5.896, 12.59], [5.675, 0.165, 12.258], [1.891, 1.73, 6.369], [5.171, 9.845, 7.655], [3.185, 4.823, 14.885], [8.015, 0.734, 7.185], [0.844, 2.901, 6.874], [9.81, 0.08, 13.915], [9.223, 9.119, 6.019], [2.683, 10.059, 7.801], [0.941, 3.118, 8.487], [1.272, 0.698, 11.63], [7.627, 8.474, 9.52], [2.395, 0.167, 6.314], [2.632, 6.589, 12.186], [0.16, 9.331, 14.413], [8.362, 2.306, 7.006], [1.507, 4.791, 10.559], [4.749, 7.971, 5.597], [0.517, 7.113, 6.136], [4.431, 6.442, 5.982], [10.476, 0.906, 12.642], [0.293, 8.938, 8.134], [9.823, 3.302, 10.676], [5.069, 9.499, 6.056], [10.368, 5.597, 18.714], [6.538, 1.854, 20.431], [9.104, 4.043, 19.097], [3.675, 9.086, 22.704], [4.792, 7.338, 22.993], [6.157, 0.335, 24.465], [2.774, 2.082, 18.894], [3.673, 5.591, 22.704], [4.79, 0.336, 22.99], [10.371, 2.561, 18.383], [7.721, 5.538, 18.387], [7.456, 9.08, 24.094], [3.675, 2.089, 22.702], [10.245, 7.415, 20.883], [8.925, 5.584, 22.705], [6.201, 2.081, 22.507], [8.6, 0.33, 24.515], [9.541, 1.242, 15.082], [7.901, 5.162, 16.428], [2.207, 9.085, 24.097], [1.01, 5.786, 20.358], [3.351, 3.838, 24.517], [2.263, 7.338, 19.998], [5.021, 3.898, 20.792], [8.6, 3.829, 24.514], [4.79, 3.839, 22.99], [8.604, 7.332, 24.521], [7.452, 2.08, 24.091], [2.814, 8.284, 18.27], [0.852, 8.837, 18.406], [5.363, 2.037, 18.79], [2.204, 2.087, 24.092], [4.414, 5.771, 16.26], [0.908, 3.837, 24.466], [8.926, 9.08, 22.704], [0.861, 9.128, 20.439], [7.344, 7.477, 20.057], [10.044, 7.332, 22.996], [10.04, 3.832, 22.991], [0.955, 9.075, 22.513], [7.455, 5.581, 24.094], [10.303, 0.275, 20.827], [6.114, 8.988, 20.422], [3.356, 7.339, 24.523], [3.93, 3.754, 19.088], [4.753, 8.982, 18.953], [4.944, 5.522, 18.521], [4.99, 0.415, 20.887], [6.203, 9.078, 22.509], [6.163, 7.332, 24.467], [3.914, 0.462, 19.014], [8.29, 7.047, 15.788], [6.158, 3.835, 24.465], [2.204, 5.587, 24.096], [2.442, 10.288, 20.142], [0.951, 2.08, 22.509], [7.512, 3.646, 20.246], [10.084, 2.69, 16.349], [6.202, 5.582, 22.508], [2.309, 4.313, 20.029], [0.952, 5.581, 22.511], [10.246, 3.909, 20.823], [3.837, 3.713, 16.974], [3.35, 0.338, 24.515], [8.924, 2.08, 22.701], [3.212, 10.1, 17.32], [0.913, 7.332, 24.472], [0.909, 0.337, 24.466], [7.334, 0.117, 19.898], [6.228, 5.737, 20.172], [5.034, 7.205, 20.936], [10.04, 0.331, 22.991], [8.252, 10.135, 13.361], [4.103, 2.594, 12.278], [1.472, 2.962, 15.866], [6.083, 2.057, 16.199], [6.114, 10.051, 14.712], [8.889, 3.74, 12.794], [6.924, 7.859, 14.308], [9.575, 4.436, 15.425], [3.777, 2.164, 14.804], [0.625, 6.673, 14.909], [1.069, 2.077, 20.22], [8.968, 7.975, 18.271], [7.393, 6.405, 12.621], [8.249, 3.233, 17.248], [3.238, 9.883, 14.738], [5.126, 7.259, 15.187], [2.84, 6.991, 16.812]]}, "structure_after_r2SCAN": {"cell_angstrom": [10.5, 10.5, 30.0], "elements": "Si O O Si O O Si O O O O O O O O O O O Si Si O Si O O O O Si Si O O Si O O Si Si O Si O Si Si O O O O Si Si O O O O O O O Si Si O O O Si Si Si O O Si O O O Si O O O Si O Hf Hf O Hf O O O Hf O O Hf O O O O O O Hf Hf Hf O O O O Hf O Hf Hf O O Hf Hf O O Hf O Hf Hf O Hf O Hf O Hf O O O O O Hf O O Hf O O O Hf O O O O O O O O O O O Hf O Hf O Ba O Ba O Ba Eu O O Ba Eu Ba O O Ba O O", "tags": "11011001011100100110111101100100010001010000011110010010001101101000101011122212211221222112121122221112122112222112111122112212112121122122111211111111111111111", "positions_angstrom": [[5.294, 9.566, 11.123], [3.574, 6.892, 9.841], [6.627, 9.704, 5.62], [0.748, 3.362, 10.1], [9.075, 8.65, 10.091], [6.718, 4.893, 7.814], [4.509, 2.993, 8.527], [5.871, 2.912, 9.4], [7.6, 8.615, 7.912], [5.934, 4.822, 15.598], [5.118, 5.653, 11.488], [6.637, 9.541, 10.246], [5.556, 5.339, 5.477], [1.045, 4.351, 6.137], [4.081, 9.925, 10.136], [8.348, 3.036, 8.477], [1.243, 9.675, 5.751], [7.343, 4.647, 10.492], [0.167, 8.741, 9.763], [0.204, 8.68, 6.527], [4.823, 8.184, 11.88], [6.693, 0.487, 13.474], [2.536, 0.37, 12.417], [0.796, 10.048, 10.482], [4.457, 6.346, 7.596], [6.721, 2.075, 13.562], [3.987, 6.832, 11.395], [7.862, 9.688, 6.697], [9.864, 2.401, 6.44], [0.798, 7.369, 10.363], [4.021, 10.445, 8.636], [7.293, 3.114, 6.029], [2.915, 6.08, 5.504], [1.139, 6.143, 11.41], [3.371, 5.82, 8.659], [4.822, 3.277, 6.947], [7.117, 3.914, 9.058], [1.586, 2.123, 10.841], [1.555, 5.878, 6.393], [6.726, 6.002, 11.186], [3.652, 4.265, 9.076], [3.831, 10.454, 5.516], [1.917, 5.953, 7.974], [3.85, 1.557, 8.726], [6.113, 4.17, 6.475], [2.769, 3.423, 15.423], [6.905, 7.061, 9.971], [0.087, 5.868, 12.556], [5.592, 0.188, 12.232], [1.891, 1.73, 6.369], [5.171, 9.845, 7.655], [2.975, 4.907, 14.724], [8.015, 0.734, 7.185], [0.844, 2.901, 6.874], [9.696, 0.086, 13.833], [9.223, 9.119, 6.019], [2.683, 10.059, 7.801], [0.941, 3.118, 8.487], [1.208, 0.682, 11.595], [7.593, 8.455, 9.519], [2.395, 0.167, 6.314], [2.595, 6.609, 12.169], [0.016, 9.309, 14.307], [8.362, 2.306, 7.006], [1.52, 4.779, 10.559], [4.749, 7.971, 5.597], [0.517, 7.113, 6.136], [4.431, 6.442, 5.982], [10.405, 0.917, 12.586], [0.293, 8.938, 8.134], [9.784, 3.357, 10.624], [5.069, 9.499, 6.056], [10.081, 5.622, 18.518], [6.239, 1.874, 20.26], [8.82, 4.064, 18.943], [3.372, 9.129, 22.513], [4.489, 7.381, 22.802], [5.854, 0.378, 24.274], [2.527, 2.154, 18.679], [3.37, 5.634, 22.513], [4.487, 0.38, 22.799], [10.106, 2.61, 18.207], [7.421, 5.539, 18.276], [7.153, 9.123, 23.902], [3.372, 2.132, 22.511], [9.952, 7.453, 20.688], [8.622, 5.627, 22.514], [5.898, 2.124, 22.316], [8.297, 0.374, 24.324], [9.41, 1.231, 15.002], [7.664, 5.189, 16.324], [1.904, 9.128, 23.906], [0.705, 5.818, 20.177], [3.048, 3.881, 24.326], [1.957, 7.395, 19.829], [4.754, 3.951, 20.597], [8.297, 3.872, 24.323], [4.487, 3.882, 22.799], [8.302, 7.375, 24.33], [7.149, 2.123, 23.9], [2.531, 8.329, 18.119], [0.579, 8.883, 18.229], [5.077, 2.075, 18.623], [1.902, 2.13, 23.901], [4.178, 5.843, 16.116], [0.606, 3.88, 24.275], [8.624, 9.123, 22.513], [0.58, 9.158, 20.269], [7.018, 7.532, 19.886], [9.741, 7.375, 22.805], [9.737, 3.875, 22.8], [0.653, 9.118, 22.322], [7.152, 5.624, 23.902], [9.986, 0.274, 20.652], [5.798, 9.042, 20.248], [3.053, 7.382, 24.332], [3.659, 3.812, 18.904], [4.441, 9.033, 18.784], [4.659, 5.598, 18.335], [4.68, 0.444, 20.703], [5.9, 9.121, 22.318], [5.86, 7.375, 24.276], [3.614, 0.518, 18.837], [8.098, 7.075, 15.728], [5.856, 3.878, 24.274], [1.901, 5.63, 23.905], [2.123, 10.373, 19.952], [0.648, 2.124, 22.318], [7.279, 3.57, 20.079], [9.865, 2.738, 16.216], [5.9, 5.625, 22.317], [2.048, 4.409, 19.813], [0.65, 5.624, 22.32], [9.963, 3.991, 20.645], [3.589, 3.796, 16.807], [3.048, 0.381, 24.324], [8.621, 2.122, 22.51], [2.917, 10.143, 17.162], [0.61, 7.374, 24.281], [0.606, 0.38, 24.275], [7.017, 0.138, 19.698], [5.907, 5.816, 20.011], [4.721, 7.258, 20.747], [9.738, 0.374, 22.8], [8.138, 10.196, 13.258], [4.013, 2.589, 12.208], [1.221, 3.085, 15.672], [5.82, 2.116, 16.111], [6.028, 10.159, 14.706], [8.82, 3.753, 12.748], [6.773, 7.909, 14.217], [9.331, 4.478, 15.313], [3.554, 2.233, 14.666], [0.418, 6.669, 14.918], [0.805, 2.078, 20.04], [8.682, 8.044, 18.148], [7.367, 6.393, 12.584], [7.999, 3.267, 17.075], [3.117, 9.779, 14.647], [4.888, 7.353, 15.057], [2.605, 7.063, 16.638]]}, "run_times": ["melt and quench of 2 cells with the learned potential PET-MAD, 64 runs (161 atoms): 1,944 to 5,264 s each on 4 vCPUs (AMD EPYC, Intel Xeon).", "r²SCAN relaxation in VASP, 128 runs (161 atoms): 1,142 to 6,429 s each on 16 vCPUs (AMD EPYC, Intel Xeon).", "HSE06 single point in VASP, 4 runs (161 atoms): 1,401 to 2,580 s each on 16 vCPUs (AMD EPYC)."]}